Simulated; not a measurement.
{"formula": "Fe2VGa", "space_group": "Fm-3m", "property": "vacancy", "of": {"defect": "V vacancy", "ends_as": "Fe on V's site beside a vacancy of Fe", "charge": 0}, "method": {"name": "r²SCAN supercell, relaxed in a fixed cell", "program": "dft", "known_error": "In 25 pure metals the vacancy's energy was 0.3 eV from the measured one on average and up to 1.1 eV off; no alloy or metallic compound was checked, and of magnetic compounds only two oxides, whose O vacancies were 0.3 and 0.9 eV too high."}, "notes": ["It is in an antiferromagnetic supercell of 64 atoms that repeats every 10.0 Å.", "In the compound the chemical potential of V is at most its element's, and wherever it is lower, the vacancy costs less by as much.", "The remaining notes are on the crystal's structure and ground state.", "r²SCAN puts the magnetic metals Cr, Fe and Co too low in energy beside many of their compounds, so one that has been made can seem unstable, most of all where that element is among its competing phases.", "r²SCAN can give a metal moments that are too large, or that the real one lacks, and can choose the wrong order."], "caution": "The crystal's structure or ground state is in some doubt; see the notes after the results.", "structure": {"cell": {"a": 5.794}, "sites": [["Fe", "8c", 0.25, 0.25, 0.25], ["V", "4a", 0, 0, 0], ["Ga", "4b", 0.5, 0.5, 0.5]], "relaxed_in": "r²SCAN", "starting_structure": "a calculated one from the Materials Project"}, "values": {"formation_energy_with_its_atom_put_in_its_element_eV": 1.74, "the_same_with_no_atom_moved_eV": 2.21, "element_as": "bcc V (space group Im-3m)", "change_of_net_moment_muB": 0.2}, "ground_state": {"method": "r²SCAN", "program": "dft", "energy_above_hull_meV_per_atom": 16, "magnetic_order": "antiferromagnetic"}, "notes_on_the_results": {"notes": ["Relaxing moves the nearest atoms: 8 Fe by between 2.33 Å inwards and 0.01 Å outwards; 6 Ga by under 0.01 Å on average. One Fe atom moves into the empty site and leaves its own, so the defect is an antisite beside a vacancy of Fe. The distances that shorten by 0.4 Å or more, to under 3.6 Å, are 2 Fe–Fe from 2.91 to 2.43 Å, 1 Fe–Fe from 4.11 to 2.43 Å, 2 Fe–Fe from 4.09 to 2.55 Å, 1 Fe–Fe from 5.02 to 2.61 Å, 2 Fe–Ga from 4.82 to 2.98 Å and 1 Fe–Ga from 4.78 to 3.09 Å.", "A learned potential (PET-OMat) gave DFT its first guess. It also pushed the atoms around this vacancy to look for other minima, and the lowest that it reached in that way led DFT to the form that counts. Such a search can miss a still lower one. Also relaxed: the same site from the undistorted crystal, 0.21 eV higher (its largest move is Fe's 0.09 Å).", "The remaining notes are on the crystal's structure and ground state.", "In its magnetic order, a distortion strains the crystal by up to 0.8%, which is averaged out in the structure that is given."]}, "run_times": {"this_property": ["The learned potential PET-OMat, relaxations of a supercell with a vacancy (63 atoms, 1 defect position): 35 s on 16 vCPUs (AMD EPYC).", "r²SCAN relaxation in a fixed cell, 3 runs (3×3×3 k-mesh, spin-polarised): from 14 min (63 atoms, 4 steps) to 46 min (63 atoms, 5 steps) on 16 vCPUs, summing to 87 min.", "r²SCAN single point, 2 runs (spin-polarised): 49 s (8 atoms, 1,536 k-points) and 5.1 min (63 atoms, 3×3×3 k-mesh) on 16 vCPUs (AMD EPYC).", "r²SCAN single point (8 atoms, 216 k-points, spin-polarised): 47 s on 4 vCPUs (AMD EPYC).", "r²SCAN single point (63 atoms, 192 k-points, spin-polarised): 26 min on 32 vCPUs (AMD EPYC).", "Together these used 39 vCPU-hours.", "Its runs, timed or not, include those on the perfect crystal, but not any shared ones behind its element's energy."]}}